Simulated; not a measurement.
{"property": "capture of carriers at a defect's level", "host": "Hf₀.₅Zr₀.₅O₂ in hafnia's polar orthorhombic form, with Hf and Zr in alternate (001) planes", "formula": "HfZrO4", "space_group": "Pc", "defect": "Al on a site of Zr next to W on a site of Hf", "symbol": "Al_Zr–W_Hf", "level": "(0/-1)", "method": "Every value is calculated by DFT, and not measured, in our plane-wave PAW DFT code. Each is under its method's name: the screened hybrid HSE06; DD-r²SCAN, which is r²SCAN with a share of 1/ε∞ = 0.205 of unscreened exact exchange; the middle-range hybrid HISS; or plain r²SCAN, whose gap is too narrow. The cell has 144 sites, on r²SCAN's lattice, with one mean-value k-point and smooth cutoffs centred on 510 eV (HSE06 and HISS) and 540 eV (DD-r²SCAN and r²SCAN). Each charge's start came from a search of many sites, shapes and spins in r²SCAN and HSE06, on an earlier build. HSE06 relaxed those starts. To find two states that a downhill path joins, one charge's structure is then given the other charge and relaxed. Each method relaxed both states at those spins, and followed each along the line through the minima, with closed shells kept unpolarised. Lower electronic states were searched for at both minima's structures, and not at the other points. The points take a looser SCF tolerance than the default, which moved a test's energy by under 0.2 meV. Where the carrier leaves its orbital on the defect, the difference of the two curves is extended as a straight line. Levels have Kumagai and Oba's correction (Phys. Rev. B 89, 195205), and count from that method's own band edges. The ions beyond the cell are added, as a second vibration that a point charge displaces, to the relaxation energies, Huang–Rhys factors, light, barriers and cross-sections. Cross-sections follow Alkauskas, Yan and Van de Walle (Phys. Rev. B 90, 075202), on each method's anharmonic curves. All take HSE06's electron–phonon coupling with the bands within 26 meV of the edge, uncorrected for the cell's charge, and a point charge's Sommerfeld factor at HSE06's harmonic mean mass. That analysis is by our own code. There is no spin–orbit coupling, dispersion term, vibrational entropy or narrowing of the gap by vibrations.", "lab_check": {"result": "This kind missed most of the marks that were set before it was compared with measurements. Only its levels passed. The figures are HSE06's, mostly for Si, Ge and GaN, and no gate oxide or silicon nitride was checked.", "levels": "Passed in HSE06 and DD-r²SCAN, and missed in the other two. 55 of 57 were found, and missed by 0.13 eV on average (10% of the gap), and by up to 0.67. DD-r²SCAN's missed by 0.13, HISS's by 0.18 and r²SCAN's by 0.28. Differences within a host missed by 0.14 eV, which is 90% of their mean size, though those over 0.2 eV had the right sign in 93% of pairs. The only three in oxides (Ga₂O₃ and ZnO) were all about 0.4 eV too shallow (34 to 71% of their depth). HSE06's gaps of GaN and AlN are 8% too narrow, and the other hybrids' 5 to 16% too wide. Oxides' gaps may be further off.", "relaxation_energies": "Missed. 20 were too large by 0.17 eV on average (53% of the measured mean), as an offset and not a factor, and the other hybrids' were larger still. In GaN about 0.07 eV of that comes from how the measured ones are defined. Changes within a host were good to 28%, and those over 0.1 eV had the right sign in 96% of pairs. Ten phonon energies were 37% too low, largely as they leave out the ions beyond the cell.", "light": "Missed. All 16 energies were too low, by 0.45 eV on average (17%; DD-r²SCAN's missed by 12% and HISS's by 11%) and by up to 1.3 in ZnO, though changes over 0.2 eV within a host all had the right sign. Ten widths in GaN were within 11% on average, but their order was unreliable.", "cross_sections": "Missed badly. 30 of 44 got a value. The 16 that release under three times their relaxation energy were off by a median factor of 10, and by up to 10⁵. The other 14 were off by a median factor of about 6,000, and by up to 10¹⁰ or more, nearly all too low, as were all 7 at attractive centres.", "barriers": "Missed. The cross-sections' own had a value for only 11, which missed by 0.02 eV on average, or as much as their size. Of the 16 classical barriers on the curves, 8 were under 0.1 eV, and the rest were 0.12 to 2.3 eV. So a high barrier or a small cross-section here doesn't show that the real capture is slow."}, "known_error": "A random sample, of 69 levels of 25 defects, was repeated in HSE06 in a cell about twice as large, at one k-point. In gaps over 2 eV the levels moved by 0.3% of the gap on average, the relaxation energies by 1.5% of their mean and the barriers by 5% of theirs. In narrower gaps those were 1.3%, 7% and 27%, the last mostly in a few cases. Cross-sections typically moved under twofold, but at worst by over 10⁵ (in Ge). By the later, fuller set of those repeats, about one in nine distances between the minima, and one in seven Huang–Rhys factors, moved by 10% or more. Searching 26 crossings in all coordinates changed their barriers by about 20% of their mean, and lowered 5 by over 0.1 eV. In a small cell, VASP's HSE06 repeated 172 sums of the two relaxation energies to 0.3% of their mean in the wider gaps, and to 0.5% in the narrower. In one more it ended in another electronic state, and was 55% higher. A barrier that rests on an extended curve is rough. Searching 61 defects again, with three times the random moves, found a lower state at 7 of their 183 stable charges (4%).", "definitions": "Q is the mass-weighted distance along the straight line from the higher charge's minimum (x = 0) to the lower's (x = 1). A charge's relaxation energy is its energy at the other's structure above its own minimum. Its phonon energy is from the cell's curvature along Q about that minimum, and its Huang–Rhys factor counts the phonons in its relaxation. A barrier on the curves is the least classical energy at which the two states meet, with the carrier at its band's edge. Tunnelling or a crossing off the line can make a real activation energy far lower, and a repulsive centre's field adds to it. Marcus's is (released − λ)²/4λ, for the mean relaxation energy λ, where the two are within twofold. A capture is inverted if it releases more than the final charge's relaxation energy. Light's energies are vertical ones, between the level and that band's edge. They're given where they lie in the gap and both charges keep the carrier on the defect, and don't show that it glows. A width is at half height, for a Gaussian. It takes one vibration along the line for all those in the cell, and so is narrower than they would give wherever soft and stiff ones both take part. A cross-section is for direct capture by many phonons alone, into one final structure, and is the coefficient over √(3kT/m), with the density-of-states mass. It leaves out capture through excited or hydrogen-like states, other vibrations, Auger capture and light, so a real one can be far larger. The carrier is taken to be in its band, though many oxides trap holes by themselves. A host's atom between the sites, with an empty site beside it, has sometimes just swung aside by about 1 Å, with its bonds whole. A small v is a vacancy.", "notes_with_values_in_HSE06_unless_they_name_another_method": ["In this host HSE06 traps a hole with no defect, about 0.35 eV from its band's edge. So a defect binds one only by as much as its level is deeper than that.", "Some of these results are doubtful; see the notes after them."], "band_gap_eV": {"HSE06": 5.62, "DD-r²SCAN": 6.33, "HISS": 6.49, "r²SCAN": 4.47}, "level_above_valence_band_eV": {"HSE06": 3.86, "DD-r²SCAN": 4.12, "HISS": 4.34, "r²SCAN": 3.18}, "distance_between_the_minima_u½Å": {"HSE06": 2.98, "DD-r²SCAN": 3.01, "HISS": 2.92, "r²SCAN": 2.95}, "longest_move_of_an_atom_Å": {"HSE06": 0.42, "DD-r²SCAN": 0.43, "HISS": 0.42, "r²SCAN": 0.43}, "part_of_each_relaxation_energy_from_ions_beyond_the_cell_eV": 0.29, "states": [{"charge": 0, "net_spin_μB": 1, "structure_in_HSE06": "One Al lies 0.45 Å from a 7-fold site of Zr, with 5 O at 1.81 to 2.06 Å. One W lies on a 7-fold site of Hf, with 7 O at 1.91 to 2.25 Å. Those two atoms are 3.86 Å apart.", "relaxation_energy_eV": {"HSE06": 1.02, "DD-r²SCAN": 1.06, "HISS": 1.12, "r²SCAN": 0.94}, "phonon_energy_meV": {"HSE06": 30, "DD-r²SCAN": 31, "HISS": 33, "r²SCAN": 29}, "Huang_Rhys_factor": {"HSE06": 28.0, "DD-r²SCAN": 28.0, "HISS": 29.0, "r²SCAN": 26.0}}, {"charge": -1, "net_spin_μB": 2, "structure_in_HSE06": "One Al lies on a 7-fold site of Zr, with 6 O at 1.91 to 2.11 Å. One W lies on a 7-fold site of Hf, with 7 O at 2.04 to 2.23 Å. Those two atoms are 3.65 Å apart.", "relaxation_energy_eV": {"HSE06": 1.0, "DD-r²SCAN": 1.04, "HISS": 1.08, "r²SCAN": 0.87}, "phonon_energy_meV": {"HSE06": 32, "DD-r²SCAN": 32, "HISS": 33, "r²SCAN": 30}, "Huang_Rhys_factor": {"HSE06": 26.0, "DD-r²SCAN": 27.0, "HISS": 28.0, "r²SCAN": 23.0}}], "electron_capture": {"reaction": "Al_Zr–W_Hf(0) + e⁻ → Al_Zr–W_Hf(-1)", "centre": "neutral", "energy_released_eV": {"HSE06": 1.76, "DD-r²SCAN": 2.21, "HISS": 2.16, "r²SCAN": 1.29}, "barrier_on_the_curves_eV": {"r²SCAN": 0.08}, "Marcus's_barrier_eV": {"HSE06": 0.14, "DD-r²SCAN": 0.32, "HISS": 0.25, "r²SCAN": 0.04}, "emitted_light_eV": {"HSE06": 0.76, "DD-r²SCAN": 1.17, "HISS": 1.07, "r²SCAN": 0.42}, "its_width_at_0_K_eV": {"HSE06": 0.46, "DD-r²SCAN": 0.47, "HISS": 0.48}, "absorbed_light_that_frees_the_carrier_eV": {"HSE06": 2.78, "DD-r²SCAN": 3.27, "HISS": 3.28, "r²SCAN": 2.23}, "direct_multiphonon_cross_section_at_300_K_cm²": {"HSE06": 1.4e-18, "DD-r²SCAN": 7.1e-21, "HISS": 4.7e-20, "r²SCAN": 2.8e-17}, "its_range_among_the_hybrids_in_decades": 2.3, "in_HSE06": {"coupling_eV_per_u½Å": 0.0024, "coupling_taken_at": "Al_Zr–W_Hf(-1)", "Sommerfeld_factor_at_300_K": 1.0, "coefficient_at_300_K_cm³_per_s": 1.2e-11, "cross_section_cm²": {"150 K": 9.2e-19, "450 K": 2.4e-18}, "its_activation_energy_near_300_K_eV": 0.03}}, "hole_capture": {"reaction": "Al_Zr–W_Hf(-1) + h⁺ → Al_Zr–W_Hf(0)", "centre": "attractive", "energy_released_eV": {"HSE06": 3.86, "DD-r²SCAN": 4.12, "HISS": 4.34, "r²SCAN": 3.18}, "barrier_rests_on_an_extended_curve_in": "HSE06, DD-r²SCAN and HISS", "barrier_on_the_curves_eV": {"HSE06": "over 2.5", "DD-r²SCAN": "over 2.5", "HISS": "over 2.5", "r²SCAN": "not found, as too few points count"}, "Marcus's_barrier_eV": {"HSE06": 2.02, "DD-r²SCAN": 2.25, "HISS": 2.38, "r²SCAN": 1.43}, "emitted_light_eV": {"HSE06": 2.84, "DD-r²SCAN": 3.06, "HISS": 3.22, "r²SCAN": 2.24}, "its_width_at_0_K_eV": {"HSE06": 0.46, "DD-r²SCAN": 0.46, "HISS": 0.48, "r²SCAN": 0.44}, "absorbed_light_that_frees_the_carrier_eV": {"HSE06": 4.86, "DD-r²SCAN": 5.16, "HISS": 5.42, "r²SCAN": 4.05}, "doubts_on_the_cross_section": "In HSE06 the capture releases over three times its relaxation energy, where one vibration gives far too little, and other routes usually take over. An attractive centre often captures much faster through its hydrogen-like states.", "direct_multiphonon_cross_section_at_300_K_cm²": {"HSE06": "under 1e-24", "DD-r²SCAN": "under 1e-24", "HISS": "under 1e-24"}, "in_HSE06": {"coupling_eV_per_u½Å": 0.011, "coupling_taken_at": "Al_Zr–W_Hf(0)", "Sommerfeld_factor_at_300_K": 9.0}}, "agreement_between_methods": {"the_level_lies": {"in the gap's upper half": "HSE06, DD-r²SCAN, HISS and r²SCAN"}, "the_lower_barrier_on_the_curves_is": {"the electron's": "HSE06, DD-r²SCAN and HISS"}, "the_electron's_capture_is": {"inverted": "HSE06, DD-r²SCAN, HISS and r²SCAN"}, "the_hole's_capture_is": {"inverted": "HSE06, DD-r²SCAN, HISS and r²SCAN"}, "range_of_λ_among_the_hybrids_as_percent_of_its_mean": 9}, "atoms_in_HSE06": {"orbital_that_takes_the_carrier": "By Löwdin's projections at x = 0.5 and one k-point, which can make like atoms differ, it has 69% on W1 (mostly d), and 1% on the half of the atoms that is furthest from the defect.", "bonds_and_near_distances_that_change_most_Å_from_0_to_-1": ["O3–Al1 2.745 → 2.091", "O3–W1 1.915 → 2.094", "O6–W1 1.969 → 2.091", "Zr2–O6 2.252 → 2.133", "Zr1–O3 2.235 → 2.350", "O1–Al1 1.810 → 1.906"], "columns": "atom | place at x = 0, in Å from the defect's middle | move to x = 1, in Å | moments at x = 0 and 1, in μB | Bader charges likewise", "nearest_atoms": ["Al1 | -0.22 -1.29 1.42 | -0.08 0.15 -0.18 | 0.00 0.01 | 2.58 2.58", "W1 | 0.22 1.29 -1.42 | 0.04 -0.01 -0.01 | 0.76 1.54 | 2.90 2.51", "O1 | -0.69 -2.09 2.97 | -0.01 0.04 -0.10 | 0.00 0.00 | -1.50 -1.48", "O2 | 0.72 -2.58 0.45 | -0.01 0.03 -0.05 | 0.00 0.00 | -1.49 -1.48", "O3 | -1.19 0.58 -0.34 | 0.17 -0.33 0.20 | 0.03 0.05 | -1.29 -1.42", "O4 | 1.17 -0.16 2.19 | -0.03 0.05 0.00 | 0.00 0.00 | -1.48 -1.47", "O5 | -1.79 -1.91 0.44 | -0.07 -0.10 -0.02 | 0.00 0.00 | -1.47 -1.44", "O6 | -0.66 2.90 -2.12 | -0.04 0.07 -0.06 | 0.03 0.05 | -1.31 -1.34", "O7 | 1.56 0.20 -0.40 | 0.06 -0.04 0.04 | 0.01 0.04 | -1.29 -1.30", "O8 | 0.70 2.37 0.21 | 0.02 0.00 0.02 | 0.02 0.03 | -1.30 -1.32", "O9 | -1.36 0.21 2.26 | -0.05 0.06 0.08 | 0.00 0.00 | -1.45 -1.43", "O10 | 1.20 0.04 -2.74 | 0.05 -0.06 -0.02 | 0.03 0.04 | -1.32 -1.35", "O11 | 1.89 2.35 -2.22 | 0.01 0.01 -0.04 | 0.01 0.03 | -1.34 -1.34", "O12 | -1.34 0.36 -2.74 | 0.00 0.02 0.06 | 0.01 0.03 | -1.34 -1.36", "Zr1 | -2.73 1.34 1.09 | 0.02 -0.02 0.01 | 0.01 0.01 | 2.75 2.73", "Zr2 | -0.10 4.01 -4.00 | -0.02 -0.03 0.03 | 0.01 0.02 | 2.74 2.74"]}, "curves_in_HSE06": {"columns": "x | Q in u½Å | the cell's energy in eV above its own minimum, of Al_Zr–W_Hf(0) | of Al_Zr–W_Hf(-1). Brackets mark a point that the curve leaves out, as one charge's electrons are changing their state there or before it, and a dash one that wasn't obtained.", "points": ["-1.44 | -4.30 | 2.612 | –", "-1.08 | -3.23 | 1.412 | (3.070)", "-0.73 | -2.19 | 0.620 | 2.102", "-0.40 | -1.20 | 0.175 | 1.369", "0.00 | 0.00 | 0.000 | 0.711", "0.25 | 0.75 | 0.057 | 0.416", "0.50 | 1.49 | 0.208 | 0.199", "0.75 | 2.24 | 0.433 | 0.056", "1.00 | 2.98 | 0.730 | 0.000", "1.41 | 4.21 | 1.522 | 0.265", "1.58 | 4.73 | (2.116) | 0.662", "1.77 | 5.29 | – | 1.489", "1.93 | 5.76 | – | 2.703"]}, "host_crystal": {"primitive_cell_Å": ["0.0000 5.0511 0.0000", "-0.0077 0.0000 5.0781", "5.2654 0.0000 -0.0080"], "supercell_matrix": [[-2, 1, -1], [1, -2, -1], [-1, -2, 1]], "nearest_image_Å": 12.5, "means_over_directions_in_r²SCAN": {"optical_permittivity": 4.88, "static_permittivity": 23.6, "mean_longitudinal_optical_phonon_meV": 83}, "masses_of_one_band_and_valley_in_HSE06": {"electron": {"density_of_states": 1.8, "harmonic_mean": 1.8}, "hole": {"density_of_states": 2.5, "harmonic_mean": 1.7}}}, "notes_on_the_results": {"notes_with_values_in_HSE06_unless_they_name_another_method": ["This Al_Zr–W_Hf(-1) lies 0.10 eV above the lowest that was found at that charge, and so is metastable. The level between the two charges' lowest states is at 3.76 eV from the valence band's edge."]}, "run_times": ["HSE06 relaxation and search for lower electronic states in our DFT code, 4 runs (144 atoms): 36 to 50 s each on one H100.", "HSE06 in our DFT code: both charges' relaxations, the points of both curves, and the searches for lower electronic states (144 atoms): 300 s on one H100.", "HSE06 relaxation of the perfect supercell, and band edges in the primitive cell, in our DFT code (144 atoms): 24 s on one H200.", "HSE06 electron–phonon couplings with the band edges in our DFT code (144 atoms): 185 s on one H100.", "DD-r²SCAN in our DFT code: both charges' relaxations, the points of both curves, and the searches for lower electronic states (144 atoms): 347 s on one H100.", "DD-r²SCAN relaxation of the perfect supercell, and band edges in the primitive cell, in our DFT code (144 atoms): 24 s on one H200.", "HISS in our DFT code: both charges' relaxations, the points of both curves, and the searches for lower electronic states (144 atoms): 352 s on one H100.", "HISS relaxation of the perfect supercell, and band edges in the primitive cell, in our DFT code (144 atoms): 34 s on one H200.", "r²SCAN in our DFT code: both charges' relaxations, the points of both curves, and the searches for lower electronic states (144 atoms): 1,501 s on 32 vCPUs (AMD EPYC 9755).", "r²SCAN relaxation of the perfect supercell, and band edges in the primitive cell, in our DFT code (144 atoms): 17 s on 32 vCPUs (AMD EPYC)."]}